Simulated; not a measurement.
{"formula": "Sr3Rh2Zn9", "space_group": "Immm", "property": "Bader charges", "method": {"name": "r²SCAN, with Bader's analysis of the density", "program": "our DFT code", "known_error": "In our tests on over 100 crystals, our DFT code's and VASP's mean charges of an element differed by 0.01 e in the median, and by about 0.3 e at most, in perchlorates, where our DFT code's match a calculation with all the electrons."}, "notes": ["Sites are numbered by element in the order of the structure's list, and are given only where an element's atoms differ by 0.05 e or more.", "A Bader charge is not an oxidation state: in a salt it's usually smaller, and in an alloy it also counts how the atoms share the space.", "Our own script averages the atoms' charges, and gives any maximum of the density on a bond between two like atoms of a non-metal or metalloid to those atoms.", "Electrons between the atoms, as in an electride, count as an atom's unless the density has a maximum there."], "structure": {"cell": {"a": 4.291, "b": 9.548, "c": 13.453}, "sites": [["Sr", "2a", 0, 0, 0], ["Sr", "4i", 0, 0, 0.2981], ["Rh", "4h", 0, 0.177, 0.5], ["Zn", "2d", 0.5, 0, 0.5], ["Zn", "8l", 0, 0.2827, 0.1099], ["Zn", "8l", 0, 0.346, 0.3479]], "relaxed_in": "r²SCAN", "starting_structure": "a calculated one from the Alexandria database"}, "values": {"mean_charges_e": {"Sr": 1.33, "Rh": -0.87, "Zn": -0.25}, "charges_of_unlike_sites_e": {"Zn1": -0.03, "Zn2": -0.21, "Zn3": -0.35}, "mean_basin_volumes_Å3": {"Sr": 18.8, "Rh": 21.4, "Zn": 19.6}}, "ground_state": {"method": "r²SCAN", "program": "our DFT code", "energy_above_hull_meV_per_atom": 44, "magnetic_order": "none"}, "run_times": {"this_property": ["Our DFT code, r²SCAN single point with Bader charges (14 atoms, 324 k-points): 13 s on 16 vCPUs (AMD EPYC)."]}}